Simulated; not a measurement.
{"formula": "BaCaTi2N4", "space_group": "P4mm", "property": "band gap", "method": {"name": "HSE06, without phonons or spin–orbit coupling, but for the values that name the coupling", "program": "dft", "known_error": "In our tests on 150 semiconductors to which it gave 1 to 4 eV, HSE06 missed the measured gap by 0.3 eV on average, and was up to about 1 eV too narrow in ionic ones."}, "notes": ["In our tests on 16 gaps under 4 eV, HSE06 with the coupling was 0.2 eV narrower than measured on average, and it can be 1 eV narrower in an ionic crystal."], "structure": {"cell": {"a": 3.898, "c": 7.773}, "sites": [["Ba", "1a", 0, 0, 0], ["Ca", "1b", 0.5, 0.5, 0.3236], ["Ti", "1a", 0, 0, 0.5742], ["Ti", "1b", 0.5, 0.5, 0.744], ["N", "1a", 0, 0, 0.3398], ["N", "1b", 0.5, 0.5, 0.979], ["N", "2c", 0.5, 0, 0.6577]], "relaxed_in": "r²SCAN", "starting_structure": "a calculated one from the Open Quantum Materials Database"}, "values": {"band_gap_eV": 1.8, "gap_type": "indirect", "valence_top_at": "M", "conduction_bottom_at": "Γ", "least_direct_gap_eV": 1.95, "least_direct_gap_at": "Γ", "band_gap_with_spin_orbit_eV": 1.75}, "ground_state": {"method": "r²SCAN", "program": "dft", "energy_above_hull_meV_per_atom": 49, "band_gap_eV": 1.06, "magnetic_order": "none"}, "notes_on_the_results": {"notes": ["The gap with spin–orbit coupling is HSE06's, less the 0.05 eV that the coupling takes from the gap in r²SCAN on this structure."]}, "run_times": {"this_property": ["HSE06 single point with band energies (8 atoms, 128 k-points, bands at 3 k-points): 18 s on 16 vCPUs (AMD EPYC).", "r²SCAN+SOC single point with band energies (8 atoms, 64 k-points, with a search for the band edges over many further k-points): 19 s on 16 vCPUs (AMD EPYC).", "Together these used 9.9 vCPU-minutes.", "Of these, the runs added for a study of the band edges with spin–orbit coupling (methods run: r²SCAN+SOC) used 5.1 vCPU-minutes.", "A calculation may also rest on runs that weren't added for it."]}}